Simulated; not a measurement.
{"formula": "Rb2UNp2S6", "space_group": "C2/m", "property": "band gap", "method": {"name": "HSE06, without phonons or spin–orbit coupling", "program": "dft", "known_error": "We have no test on such magnets, and in our tests on four magnetic dioxides of actinides HSE06 missed the measured gap by 0.3 eV on average."}, "notes": ["The least direct gap is taken within one spin.", "HSE06 with spin–orbit coupling isn't set up here for magnets.", "Spin–orbit coupling, which is left out, splits a partly filled f shell, and may change this gap markedly.", "Coordinates of k are in the reciprocal axes of the conventional cell.", "The remaining notes are on the crystal's structure and ground state.", "A partly filled 5f shell has several states in r²SCAN, and a calculation can end in one that is up to 0.1 eV per atom above the lowest, with another gap and another ranking of the magnetic orders.", "The ground state's moments on uranium and neptunium are the spins alone, without the orbital moments that spin–orbit coupling brings. The real moments on uranium and neptunium, and their order, may be quite different, or they may vanish.", "r²SCAN puts the filled 5f levels of uranium and neptunium too high and the empty ones too low, so the real gap may be much wider than r²SCAN's.", "r²SCAN+rVV10 can choose the wrong magnetic order, or give one to a crystal that really has none."], "caution": "Some of these results are doubtful; see the notes after them.", "values": {"band_gap_eV": 2.02, "gap_type": "indirect", "valence_top_at": "Γ", "conduction_bottom_at": "zone-boundary point k = (0, 1, 0)", "least_direct_gap_eV": 2.13, "least_direct_gap_at": "zone-boundary point k = (0, 1, 0)", "band_gap_with_spin_orbit_eV": null}, "structure": {"cell": {"a": 7.115, "b": 12.337, "c": 8.063, "beta": 107.23}, "sites": [["Rb", "4g", 0, 0.1687, 0], ["U", "2c", 0, 0, 0.5], ["Np", "4h", 0, 0.3331, 0.5], ["S", "4i", 0.2567, 0, 0.311], ["S", "8j", 0.2255, 0.1643, 0.6901]], "relaxed_in": "r²SCAN+rVV10", "starting_structure": "a calculated one from the Alexandria database"}, "ground_state": {"method": "r²SCAN+rVV10", "program": "dft", "energy_above_hull_meV_per_atom": 25, "band_gap_eV": 0.46, "magnetic_order": "ferrimagnetic", "kind_of_order_is_decided_in_this_method": false}, "notes_on_the_results": {"notes": ["Both edges belong to the majority spin.", "HSE06's state is the lower of two that were found with the d or f orbitals filled differently, by 4 meV per atom.", "The remaining notes are on the crystal's structure and ground state.", "The magnetic order is undecided, since most of the net moment is that of U spins, alone or in chains or layers, on which the other spins' couplings largely cancel, and no order was obtained that differs only in that these alternate."]}, "run_times": {"this_property": ["HSE06 single point with band energies, 2 runs (11 atoms, 3×3×3 k-mesh, bands at 8 k-points, spin-polarised): 12 to 28 min each on 16 vCPUs.", "PBEsol+U single point, with its SCF unconverged (11 atoms, 8 k-points, spin-polarised): 55 s on 4 vCPUs (Intel Xeon).", "PBEsol+U single point, 2 runs (11 atoms, 8 k-points, spin-polarised): 23 s to 2.8 min each on 4 vCPUs (Intel Xeon).", "PBEsol+U search for the lowest filling of the orbitals (11 atoms, 8 k-points, spin-polarised, light settings): 2.7 min on 4 vCPUs (Intel Xeon).", "Together these used 11 vCPU-hours."]}}